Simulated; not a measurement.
{"formula": "FeP4", "space_group": "P2_1/c", "property": "relaxed structure and ground state", "method": {"name": "rVV10", "program": "VASP 6.6.1", "in_general": "The crystal is relaxed with density functional theory in VASP, a plane-wave PAW code, using rVV10, a nonlocal van der Waals functional, with spin. DFT starts from a learned potential's guess (PET-MAD or PET-OMat) where that lies near the starting structure, and from the starting structure too where the guess goes far. A few collinear magnetic orders are tried wherever a moment survives, and the relaxation keeps the starting symmetry unless such an order lowers it. All this is at 0 K, for perfectly ordered crystals, without zero-point energy, spin–orbit coupling or a Hubbard U. VASP gives the energies, forces and stresses, and our own optimiser moves the atoms and the cell, with the stress corrected for the finite cutoff."}, "values": {"volume_Å3_per_atom": 15.0, "density_g_per_cm3": 3.98, "formation_energy_eV_per_atom": -0.338, "band_gap_eV": 0.85, "least_direct_gap_eV": 0.89, "magnetic_order": "none"}, "structure": {"cell": {"a": 4.672, "b": 13.847, "c": 7.099, "beta": 101.54}, "sites": [["Fe", "2a", 0, 0, 0], ["Fe", "4e", 0.1416, 0.1695, 0.3814], ["P", "4e", 0.0732, 0.7247, 0.8644], ["P", "4e", 0.1964, 0.5535, 0.2504], ["P", "4e", 0.2641, 0.613, 0.6954], ["P", "4e", 0.3452, 0.1073, 0.1462], ["P", "4e", 0.3684, 0.0558, 0.571], ["P", "4e", 0.4922, 0.2194, 0.9692]], "relaxed_in": "rVV10", "starting_structure": "a calculated one from the Materials Project", "before_relaxation": {"space_group": "P2_1/c", "cell": {"a": 4.608, "b": 13.618, "c": 6.985, "beta": 101.53}, "sites": [["Fe", "2a", 0, 0, 0], ["Fe", "4e", 0.1422, 0.1695, 0.3813], ["P", "4e", 0.0733, 0.7249, 0.8643], ["P", "4e", 0.1967, 0.5535, 0.2505], ["P", "4e", 0.264, 0.613, 0.6954], ["P", "4e", 0.3458, 0.1073, 0.1465], ["P", "4e", 0.3687, 0.0559, 0.5707], ["P", "4e", 0.4926, 0.2193, 0.9687]]}}, "notes_on_the_results": {"notes": ["Relaxed FeP₄: space group P2_1/c, 30 atoms in the primitive cell, 15.00 Å³ per atom, 3.98 g/cm³", "Neighbours: Fe1 and Fe2 have 6 P at 2.20 to 2.36 Å [FeP₆ octahedron, angles 78 to 102°]. P1, P2 and P4 have 2 P at 2.19 to 2.27 Å and 2 Fe at 2.25 to 2.36 Å. P3, P5 and P6 have 3 P at 2.19 to 2.33 Å and 1 Fe at 2.20 to 2.28 Å. The shortest Fe–Fe distance is 3.54 Å.", "Formation energy: −0.338 eV per atom, from ferromagnetic bcc Fe (space group Im-3m) and black P (space group Cmce; measured enthalpies usually start from red P or else from white P, which lies higher).", "Magnetism: no moments survive from a start with parallel spins.", "Band gap (rVV10): 0.85 eV, indirect, from a point near k = (0.19, 0, −0.4) to a point near k = (0.19, 0, −0.24). At their nearest, the two edges' k-points lie 0.14 Å⁻¹ apart. The least direct gap is 0.89 eV, at a point near k = (0.24, 0, −0.33). Here k is in the reciprocal axes of the conventional cell."]}, "run_times": {"this_calculation": ["The learned potential PET-OMat, first guess at the structure, which DFT may not use (30 atoms): 12 s on 4 vCPUs (AMD EPYC).", "VASP, rVV10 single point, 2 runs (30 atoms): 2.4 min (12 k-points, spin-polarised, light settings) and 4.0 min (56 k-points) on 32 vCPUs (AMD EPYC).", "The learned potential PET-OMat, finite-difference Hessian to precondition DFT's relaxation (30 atoms): 11 s on 4 vCPUs (AMD EPYC).", "VASP, rVV10 relaxation (30 atoms, 12 k-points, 4 steps): 5.4 min on 32 vCPUs (AMD EPYC).", "VASP, rVV10 single point with band energies (30 atoms, 56 k-points, bands at 170 k-points): 22 min on 32 vCPUs (AMD EPYC).", "Together these used 18 vCPU-hours."]}}